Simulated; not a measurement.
{"formula": "ZrW2O8", "space_group": "P2_13", "property": "relaxed structure and ground state", "method": {"name": "LAK", "program": "VASP 6.6.1", "in_general": "The crystal is relaxed with density functional theory in VASP, a plane-wave PAW code, using LAK, a meta-GGA functional, with spin. DFT starts from a learned potential's guess (PET-MAD or PET-OMat) where that lies near the starting structure, and from the starting structure too where the guess goes far. A few collinear magnetic orders are tried wherever a moment survives, and the relaxation keeps the starting symmetry unless such an order lowers it. All this is at 0 K, for perfectly ordered crystals, without zero-point energy, spin–orbit coupling, a Hubbard U or long-range dispersion forces. VASP gives the energies, forces and stresses, and our own optimiser moves the atoms and the cell, with the stress corrected for the finite cutoff."}, "structure": {"cell": {"a": 9.24}, "sites": [["Zr", "4a", 0.2517, 0.2517, 0.2517], ["W", "4a", 0.5888, 0.5888, 0.5888], ["W", "4a", 0.85, 0.85, 0.85], ["O", "4a", 0.4814, 0.4814, 0.4814], ["O", "4a", 0.7414, 0.7414, 0.7414], ["O", "12b", 0.0366, 0.8072, 0.8173], ["O", "12b", 0.0444, 0.3038, 0.1854]], "relaxed_in": "LAK", "starting_structure": "a measured one from the Crystallography Open Database", "before_relaxation": {"space_group": "P2_13", "cell": {"a": 9.155}, "sites": [["Zr", "4a", 0.2515, 0.2515, 0.2515], ["W", "4a", 0.5913, 0.5913, 0.5913], ["W", "4a", 0.8509, 0.8509, 0.8509], ["O", "4a", 0.4833, 0.4833, 0.4833], ["O", "4a", 0.7414, 0.7414, 0.7414], ["O", "12b", 0.0381, 0.8058, 0.82], ["O", "12b", 0.0427, 0.3026, 0.1883]]}}, "values": {"volume_Å3_per_atom": 17.93, "density_g_per_cm3": 4.94, "formation_energy_eV_per_atom": -2.758, "band_gap_eV": 4.26, "least_direct_gap_eV": 4.33, "magnetic_order": "none"}, "measured": ["Measured at an unlisted temperature: a = 9.155 Å (Acta Crystallographica C 51, 2210, 1995; COD 1000396). The relaxed volume is 2.8% larger. In the measured cell, the relaxed fractional coordinates put every atom within 0.04 Å of its measured place."], "notes_on_the_results": {"notes": ["Relaxed ZrW₂O₈: space group P2_13, 44 atoms in the primitive cell, 17.93 Å³ per atom, 4.94 g/cm³", "Neighbours: Zr has 6 O (3 at 2.07 and 3 at 2.12 Å) [ZrO₆ octahedron]. W1 has 5 O (1 at 1.72, 3 at 1.82 and 1 at 2.44 Å). W2 has 4 O (1 at 1.74 and 3 at 1.79 Å) [WO₄ tetrahedron]. O1 has 1 W at 1.72 Å. O2 has 2 W at 1.74 and 2.44 Å (180° apart). O3 and O4 have 1 W at 1.79 to 1.82 Å and 1 Zr at 2.07 to 2.12 Å (W–O–Zr 154 to 173°). The shortest Zr–W distance is 3.79 Å.", "Formation energy: −2.758 eV per atom, from hcp Zr (space group P6_3/mmc), bcc W (space group Im-3m) and O₂ molecules.", "Magnetism: no moments survive from a start with parallel spins.", "Band gap (LAK): 4.26 eV, indirect, from R to a point near k = (0.43, 0, 0). The least direct gap is 4.33 eV, at a point near k = (0.43, 0, 0). Here k is in the reciprocal axes of the conventional cell."]}, "run_times": {"this_calculation": ["The learned potential PET-MAD, first guess at the structure, which DFT may not use (44 atoms): 13 s on 4 vCPUs (Intel Xeon).", "VASP, LAK single point (44 atoms, 2×2×2 k-mesh, spin-polarised, light settings): 2.9 h on 4 vCPUs (AMD EPYC).", "VASP, LAK single point (44 atoms, 32 k-points): 11 min on 16 vCPUs (AMD EPYC).", "The learned potential PET-OMat, finite-difference Hessian to precondition DFT's relaxation (44 atoms): 11 s on 4 vCPUs (Intel Xeon).", "VASP, LAK relaxation (44 atoms, 2×2×2 k-mesh, 6 steps): 34 min on 16 vCPUs (AMD EPYC).", "VASP, LAK single point with band energies (44 atoms, 3×3×3 k-mesh, bands at 88 k-points): 59 min on 16 vCPUs (AMD EPYC).", "Together these used 40 vCPU-hours."]}}